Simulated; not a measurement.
{"what": "Modifying a surface, as before an etch: added H, on bare Ru(0001)", "coverage": "4 H atoms in the cell, which is 5.3 per nm², or 1/3 for each (1×1) cell of the unreconstructed face", "series": "The coverage changes, through 1, 3, 4, 6, 9, 12 and 18 in the cell.", "method": "Plane-wave PAW DFT in our DFT code, with a smooth cutoff centred on 570 eV, a shifted 4×4 mesh, a dipole correction, and Gaussian smearing of 0.2 eV, extrapolated to zero. Slabs and gases were relaxed in r²SCAN+rVV10. RPBE and rev-vdW-DF2 are single points on the r²SCAN+rVV10 structures and lattice, and of those only rev-vdW-DF2 has dispersion. The cell keeps the untreated lattice, so a modified layer can be strained. Energies have no zero-point, thermal or spin–orbit terms, and none is a barrier. Each slab's energy had a search for lower electronic states, spin-polarised ones included. Each gas is the lowest of a few shapes, in each functional's own lowest spin, which needn't be the measured ground state.", "starting_surface": "Ru₆₀, over 75.6 Å². The slab was cut from the bulk crystal, with 5 atomic layers. The lowest 2 are held at the bulk's places.", "search": "Basin hopping with short anneals, on the learned potentials PET-MAD-XS and PET-MAD-S (1.6), which have no spin, tried 7,877 structures, with the added atoms on the surface, in its bonds and beneath it. The lowest structures with other added elements were also tried here, first on a learned potential. The surface's own atoms could move, but none was added or lost. A structure didn't count if a molecule had come off (but for a hydride that hydrogen bonds hold), if two like added atoms had bonded, if one lay among the held atoms, or if it stood over 6 Å above the starting top. DFT calculated 18 of them, among them 2 with the fcc and hcp hollows swapped, and relaxed 12, with PET-MAD-S choosing the optimiser's steps. DFT ranked them without spin, apart from the few that had a search for lower states. The lowest in this cell needn't be the real surface's form, nor one that it can reach.", "known_errors": "This kind's check against measurements passed for structures, and missed for energies and levels. In r²SCAN+rVV10, 25 bond lengths of adatoms on metals, Si and Ge were off by a mean 1.3% (0.03 Å), and the commonest site was right in all 30 layers, though for I on Ni(100) the lowest structure was a rebuilt one, and not the measured overlayer. It overbound H, O, Cl and I on metals by a mean 12% of the bond to the free atom (0.41 eV in 14 cases, against a mark of 8%), and by 28% in the four with a halogen. On those 14, rev-vdW-DF2 erred by 12% and RPBE by 5%. They take the lowest calculated coverage, which can be below the measured one. In r²SCAN+rVV10, eight changes of a work function, ionisation energy or electron affinity were off by a mean 38% (0.51 eV, against a mark of 25%), and 11 of 12 measured signs were right. The largest error was 87% (2.6 eV), for O on diamond, where the search found a rebuilt layer that the real surface needn't have. Against nine measured enthalpies of reactions among main-group gases, the bare electronic energies were off by a mean 2% (0.16 eV) in r²SCAN+rVV10, 8% in RPBE, 5% in rev-vdW-DF2 and 2% in HSE06. Against four of tungsten's fluorides, which also lack spin–orbit coupling, r²SCAN+rVV10 overbound by a mean 7% (0.9 eV). Removal energies haven't been checked against measurements, and aren't etch rates. They can jump by several eV between coverages, with how well the hole heals. Of about 1,600 whose remaining atoms another calculation also reached, a fifth were over 10% lower with the rest in its lowest known form. RPBE's removal energies can be far below the others'. In one test each on Si, TiN and HfO₂, relaxing the slabs in RPBE at its own volume raised them by 1, 5 and 19% (up to 0.65 eV), which closed under a fifth of that difference. A second search, twice as hard and from another seed, ended over 0.05 eV a cell above or below the first in 3 of 78 plain overlayers, and in 33 of 76 rebuilt layers. Those 33 differed by a median 3% of the mean reaction energy (0.04 eV), and four by over 10%. On the same structures and one k-point, VASP differed from our DFT code by a mean 0.7% in both 173 reaction energies (0.01 eV) and 100 removal energies (0.03 eV). We relaxed two coverages of N on this face again in r²SCAN+rVV10, on a slab with two more free layers. That raised their mean energies from N₂ by 7 and 18% (0.10 and 0.03 eV), and moved their changes of the work function by under 10%.", "lowest_structure_in_r²SCAN+rVV10": "The added atoms lie on the surface, and break none of its back bonds.", "reaction_energies_eV (negative is downhill)": [{"reaction": "1/2 H₂(g) → H(surface)", "mean_from_the_starting_surface": {"r²SCAN+rVV10": -0.71, "RPBE": -0.45, "rev-vdW-DF2": -0.6}, "methods_on_its_sign": "they agree", "mean_from_3_to_4_in_the_cell": {"r²SCAN+rVV10": -0.68, "RPBE": -0.42, "rev-vdW-DF2": -0.57}}, {"reaction": "H(g) → H(surface)", "mean_from_the_starting_surface": {"r²SCAN+rVV10": -3.04, "RPBE": -2.74, "rev-vdW-DF2": -3.03}, "methods_on_its_sign": "they agree"}], "taking_off_an_atom": {"about": "The energy to take one atom of the surface into the gas, alone or with ligands from within 5 Å. PET-MAD-S ranked up to 12 unlike atoms that have enough within that reach, mostly with only their own and the nearest others, and DFT relaxed what the easiest of those left behind. That had no further search, so each value is an upper bound on its reaction's energy in this cell. A lone atom was taken from a modified site. Bonds and moves are net changes, since a like atom can drop into the hole. Only these products were tried.", "from_this_surface": [{"leaves_as": "Ru(g)", "its_unpaired_electrons_in_r²SCAN+rVV10": 4, "energy_eV": {"r²SCAN+rVV10": 8.14, "RPBE": 7.2, "rev-vdW-DF2": 8.54}, "methods_on_the_sign": "they agree", "bonds_cut": {"Ru–Ru": 9, "Ru–H": 1}, "atoms_tried": 5, "largest_move_of_the_rest_Å": 0.16}], "from_the_starting_surface": [{"leaves_as": "Ru(g)", "its_unpaired_electrons_in_r²SCAN+rVV10": 4, "energy_eV": {"r²SCAN+rVV10": 8.33, "RPBE": 7.4, "rev-vdW-DF2": 8.71}, "methods_on_the_sign": "they agree", "bonds_cut": {"Ru–Ru": 9}, "atoms_tried": 1, "largest_move_of_the_rest_Å": 0.05}]}, "the_modified_layer": {"about": "All in r²SCAN+rVV10, as means over each group. For the surface's own atoms, two numbers are the values before and after the modification. Bonds are judged by distance. A back bond joins two of the starting surface's atoms, other than H and terminal groups, and counts as broken once it's 25% longer or another atom has gone into it. ICOHP (more negative for a stronger covalent bond, and not a bond energy) and the bond order ICOBI come from our DFT code's own, still provisional projection, and compare only between bonds of the same elements. Bader's charges are left out where their basins are in doubt. Löwdin's depend on the projection, and show only trends.", "added_atoms": [{"atoms": "4 H, bonded to 3 Ru, in an fcc hollow", "height_over_those_Å": 1.05, "Bader_charge_e": -0.29, "Löwdin_charge_e": -0.2, "H–Ru": {"length_Å": 1.892, "range_Å": [1.87, 1.93], "ICOHP_eV": -1.6, "ICOBI": 0.23}}], "lowest_and_highest_added_atom_over_the_starting_top_Å": [1.07, 1.08], "mean_distance_to_the_nearest_like_added_atom_Å": {"H": 3.2}, "the_surface's_atoms": [{"atoms": "8 Ru, bonded to 1 H of the added atoms", "rise_Å": 0.01, "Bader_charge_e": [-0.06, 0.04], "change_of_Löwdin_charge_e": 0.06, "back_bonds_an_atom": {"before": 9.0, "kept": 9.0}, "kept_back_bonds": {"to": "Ru", "length_Å": [2.656, 2.66], "ICOHP_eV": [-1.57, -1.51], "ICOBI": [0.358, 0.338]}}, {"atoms": "2 Ru, bonded to 2 H of the added atoms", "rise_Å": 0.04, "Bader_charge_e": [-0.06, 0.12], "change_of_Löwdin_charge_e": 0.09, "back_bonds_an_atom": {"before": 9.0, "kept": 9.0}, "kept_back_bonds": {"to": "Ru", "length_Å": [2.656, 2.674], "ICOHP_eV": [-1.57, -1.42], "ICOBI": [0.358, 0.315]}}], "broken_back_bonds_in_the_cell": 0}, "levels_eV": {"work_function_before_and_after": {"r²SCAN+rVV10": [5.08, 5.11], "RPBE": [4.8, 4.85], "rev-vdW-DF2": [5.23, 5.26]}, "its_change": {"r²SCAN+rVV10": 0.04, "RPBE": 0.05, "rev-vdW-DF2": 0.02}}, "other_structures": {"others_that_r²SCAN+rVV10_relaxed_to_within_0.01_to_0.2_eV_a_cell": 7, "some_with_other_sites_or_bonds (which needn't be the next lowest)": [{"r²SCAN+rVV10_energy_above_this_one_eV_a_cell": 0.08, "added_atoms": "3 H bonded to 3 Ru, in an fcc hollow; 1 H bonded to 3 Ru, in an hcp hollow. Broken bonds of the surface's own: 0."}, {"r²SCAN+rVV10_energy_above_this_one_eV_a_cell": 0.15, "added_atoms": "3 H bonded to 3 Ru, in an hcp hollow; 1 H bonded to 3 Ru, in an fcc hollow. Broken bonds of the surface's own: 0."}, {"r²SCAN+rVV10_energy_above_this_one_eV_a_cell": 1.08, "added_atoms": "2 H bonded to 3 Ru, in an fcc hollow; 1 H bonded to 3 Ru, in an hcp hollow; 1 H bonded to 6 Ru, with at least one of those over 0.6 Å above it. Broken bonds of the surface's own: 0."}]}, "structure": {"about": "Relaxed in r²SCAN+rVV10, in Cartesian Å, and without its 36 deepest atoms.", "cell": [[9.343, 0.0, 0.0], [-4.671, 8.091, 0.0], [0.0, 0.0, 28.0]], "added": ["H 6.99 4.02 11.52", "H 4.65 5.40 11.52", "H 0.02 2.68 11.52", "H 0.00 8.08 11.52"], "others": ["Ru 7.78 2.68 10.48", "Ru 5.44 4.03 10.48", "Ru 5.45 1.35 10.46", "Ru 0.81 4.06 10.46", "Ru -3.89 6.77 10.46", "Ru -1.54 5.42 10.46", "Ru -1.58 8.09 10.46", "Ru 0.78 6.72 10.46", "Ru 3.10 5.40 10.46", "Ru 0.79 1.34 10.46", "Ru 3.12 2.70 10.44", "Ru 7.78 0.01 10.44", "Ru -0.77 4.04 8.41", "Ru 6.23 5.40 8.41", "Ru 1.55 8.09 8.40", "Ru 3.89 1.35 8.40", "Ru 1.56 2.70 8.40", "Ru 3.89 6.74 8.40", "Ru -0.77 6.75 8.39", "Ru -0.77 1.35 8.39", "Ru 3.89 4.05 8.39", "Ru 6.23 2.70 8.38", "Ru 1.56 0.00 8.37", "Ru 1.56 5.40 8.37"]}, "run_times": ["r²SCAN+rVV10 relaxation of the starting surface in our DFT code, with other functionals' single points (60 atoms): 1,466 s on 16 vCPUs (AMD EPYC).", "r²SCAN+rVV10 relaxations of a gas in our DFT code, with other functionals' single points, 3 runs (1 to 2 atoms): 29 to 407 s each on 8 vCPUs (AMD EPYC).", "relaxations with the treatment undone, on the learned potential PET-MAD-S (1.6): 22 s on 32 vCPUs (Intel Xeon).", "r²SCAN+rVV10 relaxations of the surfaces that products leave behind, in our DFT code, with other functionals' single points, 2 runs (59 to 63 atoms): 719 to 1,465 s each on 32 vCPUs (AMD EPYC).", "basin hopping on the learned potentials PET-MAD-XS and PET-MAD-S (1.6), 2 runs (64 atoms): 575 to 704 s each on 16 vCPUs (AMD EPYC).", "r²SCAN+rVV10 relaxations of a coverage's candidates in our DFT code, with other functionals' single points, 2 runs (64 atoms): 1,543 to 3,211 s each on 32 vCPUs (AMD EPYC).", "relaxations with a learned potential, and not DFT (64 atoms): 1 s on one shared H100."]}